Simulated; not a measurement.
{"formula": "V2Te3Se", "space_group": "C2/m", "property": "relaxed structure and formation energy", "method": {"name": "r²SCAN+rVV10", "program": "dft", "known_error": "On layered crystals in our tests, it missed measured formation enthalpies by 0.08 eV per atom and volumes by 1.9% on average. Its competing phases and elements may have used any of our builds. Put on one zero, their energies agreed within 0.13 meV per atom in nine of ten, but about one magnetic run in fifty ended in another state."}, "notes": ["A learned potential took the relaxation's first steps, and DFT finished it. No distortion of lower symmetry was looked for, except any that an order of spins or orbitals brings, so the crystal may be unstable against one.", "The values with spin–orbit coupling rest on a further run, with no atom moved and the spins started along c. All the others leave it out.", "The hull is built from a list of measured and predicted phases of these elements, in the same method. Most of those were relaxed by a learned potential and then loosely by DFT, which in a few left the potential's cell as it was.", "In our tests the cohesive energies of 22 transition metals missed by 0.4 eV per atom on average, and a compound carries its elements' errors in proportion.", "The states at the Fermi level are averaged over about 0.1 eV.", "A label such as V1 counts that element's sites, in the structure's order.", "The formation energy is relative to bcc V, trigonal Te and trigonal Se.", "Without a U, r²SCAN+rVV10 can turn an insulating sulfide or selenide with moments into a metal, as r²SCAN did GaV₄S₈ in our tests, though most such metals had no gap in HSE06 either.", "r²SCAN+rVV10 can give a metal moments that are too large, or that the real one lacks, and can choose the wrong order.", "r²SCAN's large moments on V made several metals' volumes over 5% too large in our tests."], "caution": "Some of these results are doubtful; see the notes after them.", "values": {"formation_energy_eV_per_atom": -0.569, "energy_above_hull_meV_per_atom": 80, "cohesive_energy_eV_per_atom": 3.92, "band_gap_eV": 0.0, "states_at_fermi_level_per_eV_per_atom": 0.48, "unenhanced_sommerfeld_coefficient_mJ_per_K2_per_mol_of_atoms": 1.12, "density_g_per_cm3": 6.39, "volume_Å3_per_atom": 24.42, "magnetic_order": "ferromagnetic", "kind_of_order_is_decided_in_this_method": false, "net_moment_μB_per_formula_unit": 2.69, "formation_energy_with_spin_orbit_eV_per_atom": -0.568, "band_gap_with_spin_orbit_eV": 0.0, "states_at_fermi_level_with_spin_orbit_per_eV_per_atom": 0.47, "dimensions_of_bonding": 2, "is_polar": false, "nearest_neighbours_Å": {"V–Se": 2.46, "V–Te": 2.66}, "neighbours": {"V1": "1 Se at 2.46 Å, 5 Te (2 at 2.68, 2 at 2.72 and 1 at 2.79 Å) and 2 V at 3.26 Å [VSeTe₅ octahedron, angles 81 to 101°]", "V2": "2 Se at 2.48 Å, 4 Te (1 at 2.66, 2 at 2.75 and 1 at 2.76 Å) and 2 V at 3.26 Å [VSe₂Te₄ octahedron, angles 79 to 101°]", "Te1": "3 V (2 at 2.72 and 1 at 2.79 Å)", "Te2": "3 V (2 at 2.75 and 1 at 2.76 Å)", "Te3": "3 V (1 at 2.66 and 2 at 2.68 Å)", "Se": "3 V (1 at 2.46 and 2 at 2.48 Å)"}, "lowest_mixture_of_other_formulas": [{"formula": "VTe2", "space_group": "Pa-3", "share_of_atoms": 0.625, "formation_energy_eV_per_atom": -0.547, "structure_is_by_analogy": true}, {"formula": "V3Se4", "space_group": "C2/m", "share_of_atoms": 0.292, "formation_energy_eV_per_atom": -1.055, "structure_is_from": "the Materials Project"}, {"formula": "Te", "share_of_atoms": 0.083}], "energy_above_that_mixture_meV_per_atom": 80}, "structure": {"cell": {"a": 14.129, "b": 3.552, "c": 13.078, "beta": 116.79}, "sites": [["V", "4i", 0.2473, 0, 0.3549], ["V", "4i", 0.2435, 0, 0.8491], ["Te", "4i", 0.1316, 0, 0.4802], ["Te", "4i", 0.1364, 0, 0.9807], ["Te", "4i", 0.3954, 0, 0.7822], ["Se", "4i", 0.3754, 0, 0.2756]], "relaxed_in": "r²SCAN+rVV10", "before_relaxation": {"source": "a calculated one from the Alexandria database", "space_group": "C2/m", "cell": {"a": 14.619, "b": 3.536, "c": 13.033, "beta": 116.59}, "sites": [["V", "4i", 0.2458, 0, 0.3515], ["V", "4i", 0.2466, 0, 0.8485], ["Te", "4i", 0.1365, 0, 0.4813], ["Te", "4i", 0.1393, 0, 0.9786], ["Te", "4i", 0.3954, 0, 0.7839], ["Se", "4i", 0.372, 0, 0.2751]]}}, "notes_on_the_results": {"notes": ["Through its 5 Te and 1 Se, V1 shares edges with 6 V. Through its 4 Te and 2 Se, V2 shares edges with 6 V.", "The strongest bonds, judged by their lengths, form layers, and the shortest contact between those is Te–Se at 3.64 Å.", "Another structure of this formula, one from OQMD in space group Pm, is level with the crystal, and has nearly the same volume.", "The magnetic order is undecided, since the lowest states are too close to rank with confidence."]}, "run_times": {"relaxation_and_ground_state": ["The learned potential PET-OMat, first guess at the structure, which DFT may not use (12 atoms): 12 s on 4 vCPUs (AMD EPYC).", "r²SCAN+rVV10 single point (12 atoms, 40 k-points, spin-polarised): 25 s on 4 vCPUs (Intel Xeon).", "r²SCAN+rVV10 single point, 31 runs (light settings): from 7 s (12 atoms, 135 k-points) to 73 s (12 atoms, 135 k-points, spin-polarised) on 16 vCPUs, summing to 12 min.", "r²SCAN+rVV10 relaxation, 9 runs (spin-polarised): from 33 s (12 atoms, 392 k-points, 4 steps) to 2.9 min (12 atoms, 225 k-points, 11 steps) on 16 vCPUs, summing to 13 min.", "r²SCAN+rVV10 single point with band energies (12 atoms, 392 k-points, bands at 232 k-points, spin-polarised): 38 s on 16 vCPUs (AMD EPYC).", "r²SCAN+rVV10 single point with density of states (12 atoms, 80 k-points, 640-point k-mesh for the density of states, spin-polarised): 15 s on 16 vCPUs (AMD EPYC).", "r²SCAN+rVV10+SOC single point with density of states (12 atoms, 80 k-points, 640-point k-mesh for the density of states): 76 s on 16 vCPUs (AMD EPYC).", "Together these used 7.1 vCPU-hours."]}}